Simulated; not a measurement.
{"formula": "SrAg3Sn", "space_group": "Cm", "property": "optical response and colour of a metal", "method": {"name": "r²SCAN", "program": "dft", "known_error": "In our tests on 21 metals, its reflectance near 633 nm missed the measured one by 4 percentage points in the median, but by 19 to 28 in copper, TiN and AuAl₂, and in an earlier test by 38 in VN."}, "notes": ["The spectrum is that of independent particles, without local fields or spin–orbit coupling. The free electrons' damping isn't calculated, but taken as 0.1 eV. The transitions between bands are smeared by 0.1 eV, and their lifetimes, which would smooth peaks and dips, are left out.", "A reflectance is a flat surface's at normal incidence, and the colour is that of its mirror reflection in daylight. They and ε are means over polarisations. The film is free-standing and has that mean ε, and the sunlight is AM1.5G. The sphere is far smaller than the wavelength, and a value for a range is a mean over photon energy.", "r²SCAN puts the filled d bands of Ag too high, so any transitions from them begin too low, in a true metal by some tenths of an eV.", "The lowest plasmon is taken as the first energy at which ε₁ rises through zero with an ε₂ under 2, or under 5 if that zero is sharp. The strongest peak of energy loss can lie far higher. Over 8 eV ε₁ often grazes zero, so the plasmon can be many eV wide, and another zero could have counted. Its energy hasn't been tested against measurement."], "values": {"unscreened_plasma_energy_of_free_electrons_eV": 3.96, "least_unscreened_plasma_energy_over_polarisations_eV": 3.55, "polarisation_of_plasmon_and_onset": "in the direction in which the crystal conducts best", "lowest_plasmon_eV": 8.64, "interband_onset_eV": null, "reflectance_percent": {"450 nm": 62, "550 nm": 66, "633 nm": 63, "650 nm": 62}, "permittivity_at_633_nm": {"ε1": -4.3, "ε2": 26}, "interband_ε2": {"0.5 eV": 20, "0.75 eV": 30, "1 eV": 27, "1.25 eV": 23, "1.5 eV": 22, "2 eV": 25, "3 eV": 7.9, "5 eV": 4.0}, "plasmonic_quality_−ε1/ε2_at_633_nm": 0.17, "colour_CIELAB": {"L*": 84, "a*": -2, "b*": 3, "C*": 4}, "sunlight_absorbed_by_an_opaque_piece_percent": 40, "daylight_through_a_10_nm_film_percent": 22, "width_of_hyperbolic_range_eV": 0.0, "absorption_of_a_small_sphere_in_water_um2_per_um3": {"400 to 700 nm": 20, "700 to 1350 nm": 5.2}, "mean_interband_ε2_from_800_to_2500_nm": 25}, "structure": {"cell": {"a": 7.208, "b": 6.876, "c": 6.126, "beta": 125.65}, "sites": [["Sr", "2a", 0, 0, 0], ["Ag", "2a", 0.3333, 0, 0.7328], ["Ag", "4b", 0.4954, 0.2147, 0.4919], ["Sn", "2a", 0.6689, 0, 0.2699]], "relaxed_in": "r²SCAN", "starting_structure": "a calculated one from the Alexandria database"}, "ground_state": {"method": "r²SCAN", "program": "dft", "energy_above_hull_meV_per_atom": 97, "magnetic_order": "none"}, "notes_on_the_results": {"notes": ["The free electrons' plasma energy is 3.96 eV (4.4 at 61° from c, 3.9 at 25° from a and 3.5 along b). The plasmon is given for light polarised in the direction in which the crystal conducts best. That polarisation's ε₁ first rises through zero at 3.90 eV, but with an ε₂ of 3.8 that is too damped to count as a plasmon. With such a loss a zero counts only if its width is under a fifth of its energy, and this one's width is 2.43 eV. The lowest zero that is sharp, or has little loss, is the plasmon at 8.64 eV.", "Up to 8 eV, the mean ε₂ of the transitions between bands has local peaks of 30 at 0.8 eV and 27 at 1.9 eV. For light polarised in the direction in which the crystal conducts best, the ε₂ of the transitions between bands is already over 1 at 0.3 eV, the lowest energy that is looked at, so no onset is given. A clear window, in which it stays under 1 just above the plasmon, is looked for only where the plasmon lies under 5 eV.", "At 633 nm, depending on the polarisation, the reflectance runs from 61 to 65%, a contrast of 4 points.", "The absorption of a small sphere of it in water has no strong, clear peak between 0.5 and 5 eV, but rises to 100 μm² per μm³ by 5 eV. The sphere's plasmon needs ε₁ near −3.5 and a small ε₂.", "From 0.93 eV to 1.94 eV, ε₁ is negative for one polarisation and positive for another, and that is the widest of several such stretches. But to count as hyperbolic it has to be larger in size than ε₂ in both, and no such range is 0.05 eV wide. Within that stretch it comes nearest at 1.74 eV, where ε is −12 + 21i nearly perpendicular to the ab plane and 15 + 26i along b."]}, "run_times": {"this_property": ["r²SCAN single point with independent-particle optics (5 atoms, 480 k-points, 120-point k-mesh for the optics, 82 bands, k·p interpolation between the k-points): 89 s on 4 vCPUs (AMD EPYC)."]}}